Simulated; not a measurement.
{"formula": "MgGa2SnO6", "space_group": "R3", "property": "band gap", "method": {"name": "HSE06, without phonons or spin–orbit coupling, but for the values that name the coupling", "program": "dft"}, "notes": ["HSE06's band edges were sought on its k-mesh, at points where the ground state's bands lie at or near their edges, and where its own levels pointed to a narrower gap. So a place that symmetry doesn't fix is usually taken from those bands, and is only rough.", "The change that spin–orbit coupling makes to the gap is from HSE06 made self-consistent with it.", "Coordinates of k are in the reciprocal axes of the conventional cell."], "values": {"band_gap_eV": 4.3, "gap_type": "indirect", "valence_top_at": "near k = (0.17, 0.17, 0)", "conduction_bottom_at": "Γ", "least_direct_gap_eV": 4.48, "least_direct_gap_at": "Γ", "band_gap_with_spin_orbit_eV": 4.3, "least_direct_gap_with_spin_orbit_eV": 4.48}, "structure": {"cell": {"a": 5.12, "c": 13.753}, "sites": [["Mg", "3a", 0, 0, 0], ["Ga", "3a", 0, 0, 0.2129], ["Ga", "3a", 0, 0, 0.7105], ["Sn", "3a", 0, 0, 0.5014], ["O", "9b", 0.0378, 0.3553, 0.7733], ["O", "9b", 0.0427, 0.6855, 0.2727]], "relaxed_in": "r²SCAN", "starting_structure": "a calculated one from the Alexandria database"}, "ground_state": {"method": "r²SCAN", "program": "dft", "energy_above_hull_meV_per_atom": 59, "band_gap_eV": 3.28, "band_gap_with_spin_orbit_eV": 3.28, "magnetic_order": "none"}, "notes_on_the_results": {"on_the_method": {"known_error": "In our tests on crystals other than halides to which it gave 4 to 6 eV, HSE06 missed 14 measured band gaps by 0.4 eV on average, nearly always too narrow, and 28 edges of absorption by as much, either way."}}, "run_times": {"this_property": ["HSE06 single point with band energies, 2 runs (10 atoms, bands at 1 k-point): 14 s (50 k-points) and 15 s (4×4×4 k-mesh) on 16 vCPUs (AMD EPYC).", "HSE06+SOC single point with band energies (10 atoms, 50 k-points, bands at 1 k-point): 85 s on 16 vCPUs (AMD EPYC).", "Together these used 30 vCPU-minutes."]}}